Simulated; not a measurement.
{"title": "Mn dissolved in ScAl", "series": ["Guests in ScAl, on the Al site", "Guests in ScAl, on the Sc site", "Mn in intermetallic compounds, on a host atom's site"], "method": "Plane-wave PAW DFT in our DFT code, in a neutral periodic cell of the ideal crystal, of fixed size, at 0 K, with no zero-point energy or spin–orbit coupling. The learned potential PET-OMat-S 1.0 proposed starting structures, and gives none of the values. r²SCAN relaxed them with quicker settings: a 2×2×2 k-mesh, a smearing of 0.2 eV, coarser grids, larger cores for a host's late metals, and plane waves that fade out around 390 eV. r²SCAN's energies are single points at those structures, on a 5×5×5 mesh (interpolated from a coarser one) with that cutoff at 510 eV and a search for lower electronic and magnetic states, and are extrapolated from a smearing of 0.1 eV to none. PBEsol, RPBE and optB86b-vdW gave single points on the coarse mesh, with spin only where r²SCAN has moments and with those structures stretched to each one's own lattice, and take r²SCAN's correction for the mesh.", "definitions": "A solution energy is that of putting one guest atom in the crystal, and is positive where that costs energy. The guest comes from face-centred cubic Mn (not the measured α phase), begun antiferromagnetic, whose atoms' moments, in μB, are 3.7 in r²SCAN, 0.8 in PBEsol, 2.1 in RPBE and 1.3 in optB86b-vdW. A removed host atom goes to a reservoir at either of two limits. Each is where the host meets that pure element (hexagonal close-packed Sc; face-centred cubic Al) or, if that comes first, where the other element's vacancies cost nothing. Each method has its own limits, which are named as in r²SCAN. These are outer bounds, which ignore antisites, the host's other compounds and any that the guest would form. A relaxation volume is by how much the defect would swell a free crystal, from the cell's pressure. The strain energy is roughly what that swelling would take off the solution energy, and hasn't been taken off. A route's highest saddle includes the making of any vacancy, and so is its activation energy in equilibrium, along its easiest direction. Routes and sites that aren't listed aren't compared, and may be lower.", "known_errors": "These solution energies haven't been checked against measurements. In compounds, activation energies were on average 51% off the measured ones, and 9 of 10 were too high. That misses our mark for the values. In tests, a final mesh 1.6 times as dense moved 9 solution energies by 0.03 eV on average (0.9% of their size, and 0.06 eV at most). Cells of twice the size moved 15 solution energies by 0.05 eV on average (1.4% of their size, and 0.19 eV at most). VASP in our DFT code's place moved 9 solution energies by 0.01 eV on average (0.3% of their size, and 0.03 eV at most).", "doubts": ["Some of these results are doubtful; see the notes after them."], "host": {"name": "ScAl", "structure": "CsCl type", "space_group": "Pm-3m (221)", "r²SCAN lattice constants, Å": [3.371, 3.371, 3.371], "r²SCAN bulk modulus, GPa": 81, "supercell": "108 sites, at least 14.3 Å from their images", "formation energy, eV per atom": {"r²SCAN": -0.49, "PBEsol": -0.47, "RPBE": -0.43, "optB86b-vdW": -0.48}, "r²SCAN mean Bader charges, e": {"Sc": 1.28, "Al": -1.28}, "r²SCAN chemical potentials, in eV from the pure elements'": {"Sc-rich": {"Sc": 0.0, "Al": -0.98}, "Al-rich": {"Sc": -0.98, "Al": 0.0}}}, "sites": {"on the Sc site": {"solution energy, eV": {"against pure Sc": {"r²SCAN": 0.7, "PBEsol": 1.24, "RPBE": 0.84, "optB86b-vdW": 1.14}, "Sc-rich": {"r²SCAN": 0.7, "PBEsol": 1.24, "RPBE": 0.84, "optB86b-vdW": 1.14}, "Al-rich": {"r²SCAN": -0.29, "PBEsol": 0.31, "RPBE": -0.02, "optB86b-vdW": 0.19}}, "agreement": "r²SCAN, PBEsol, RPBE and optB86b-vdW put its value against pure Sc from 0.70 to 1.24 eV, a spread of 77% of r²SCAN's value.", "in r²SCAN": {"guest's nearest atoms' distances, Å": {"Al": [2.76, 2.76, 2.76, 2.76, 2.76, 2.76, 2.76, 2.76], "Sc": [3.38, 3.39, 3.39, 3.39, 3.39, 3.39]}, "guest's Bader charge, e": -0.24, "guest's Bader volume, Å³": 17.5, "guest's moment, μB": 3.73, "relaxation volume, Å³": -7.9, "those distances in the perfect crystal, Å": {"Al": [2.92, 2.92, 2.92, 2.92, 2.92, 2.92, 2.92, 2.92], "Sc": [3.37, 3.37, 3.37, 3.37, 3.37, 3.37]}, "guest's distance from the site, Å": 0.0, "largest move of a host atom, Å": 0.16, "strain energy of the fixed cell, eV": 0.01, "atoms around the guest (x y z from it, Å)": "Al -1.59 -1.59 1.59; Al -1.59 -1.59 -1.59; Al 1.59 -1.59 1.59; Al 1.59 -1.59 -1.59; Al -1.59 1.60 1.59; Al 1.59 1.59 1.59; Al -1.59 1.59 -1.59; Al 1.59 1.59 -1.59; Sc 0.00 -3.38 0.00; Sc 0.00 0.00 3.39; Sc -3.39 0.00 0.00; Sc 0.00 0.00 -3.39; Sc 3.39 0.00 0.00; Sc 0.00 3.39 0.00"}}, "on the Al site": {"solution energy, eV": {"against pure Al": {"r²SCAN": 0.66, "PBEsol": 0.83, "RPBE": 0.69, "optB86b-vdW": 0.72}, "Sc-rich": {"r²SCAN": -0.32, "PBEsol": -0.11, "RPBE": -0.18, "optB86b-vdW": -0.23}, "Al-rich": {"r²SCAN": 0.66, "PBEsol": 0.83, "RPBE": 0.69, "optB86b-vdW": 0.72}}, "agreement": "r²SCAN, PBEsol, RPBE and optB86b-vdW put its value against pure Al from 0.66 to 0.83 eV, a spread of 26% of r²SCAN's value.", "in r²SCAN": {"guest's nearest atoms' distances, Å": {"Sc": [2.92, 2.92, 2.92, 2.92, 2.92, 2.92, 2.92, 2.92], "Al": [3.32, 3.32, 3.32, 3.32, 3.33, 3.33]}, "guest's Bader charge, e": -0.89, "guest's Bader volume, Å³": 22.5, "guest's moment, μB": 3.84, "relaxation volume, Å³": 2.1, "guest's moment in the other methods, μB": {"PBEsol": 0.0, "RPBE": 2.68, "optB86b-vdW": 0.0}, "those distances in the perfect crystal, Å": {"Sc": [2.92, 2.92, 2.92, 2.92, 2.92, 2.92, 2.92, 2.92], "Al": [3.37, 3.37, 3.37, 3.37, 3.37, 3.37]}, "guest's distance from the site, Å": 0.0, "largest move of a host atom, Å": 0.05, "strain energy of the fixed cell, eV": 0.0, "atoms around the guest (x y z from it, Å)": "Sc -1.68 -1.68 1.68; Sc -1.68 -1.68 -1.68; Sc 1.69 -1.68 1.68; Sc 1.69 -1.68 -1.68; Sc -1.68 1.69 1.68; Sc -1.68 1.69 -1.68; Sc 1.69 1.69 -1.68; Sc 1.69 1.69 1.68; Al -3.32 0.00 0.00; Al 0.00 -3.32 0.00; Al 0.00 0.00 -3.32; Al 0.00 0.00 3.32; Al 0.00 3.33 0.00; Al 3.33 0.00 0.00"}}}, "compared": {"Sc-rich": {"lowest of these sites": {"r²SCAN": "Al site", "PBEsol": "Al site", "RPBE": "Al site", "optB86b-vdW": "Al site"}, "each route's highest saddle over the guest on its lowest site, eV": {"by Sc vacancies": {"r²SCAN": 3.84, "PBEsol": 4.2, "RPBE": 3.39, "optB86b-vdW": 4.0}, "by Al vacancies": {"PBEsol": 3.34, "RPBE": 2.82, "optB86b-vdW": 3.15}}, "lowest of these routes": {"r²SCAN": "by Al vacancies", "PBEsol": "by Al vacancies", "RPBE": "by Al vacancies", "optB86b-vdW": "by Al vacancies"}}, "Al-rich": {"lowest of these sites": {"r²SCAN": "Sc site", "PBEsol": "Sc site", "RPBE": "Sc site", "optB86b-vdW": "Sc site"}, "each route's highest saddle over the guest on its lowest site, eV": {"by Sc vacancies": {"r²SCAN": 1.84, "PBEsol": 1.92, "RPBE": 1.5, "optB86b-vdW": 1.67}, "by Al vacancies": {"PBEsol": 4.8, "RPBE": 4.4, "optB86b-vdW": 4.63}}, "lowest of these routes": {"r²SCAN": "by Sc vacancies", "PBEsol": "by Sc vacancies", "RPBE": "by Sc vacancies", "optB86b-vdW": "by Sc vacancies"}}}, "notes_on_the_results": {"doubts": ["The route by Sc vacancies has doubts, which its own record lists.", "The route by Al vacancies has doubts, which its own record lists."]}, "run_times": ["r²SCAN relaxation of the perfect supercell, in our DFT code (108 atoms): 83 s on 16 vCPUs (AMD EPYC).", "r²SCAN single points at the full cutoff, on the fine mesh with a search for lower electronic states, and on the coarse mesh, in our DFT code, 3 runs (108 atoms): 31 to 48 s each on one H100.", "single points in PBEsol, RPBE, optB86b-vdW, in our DFT code, 3 runs (108 atoms): 12 to 39 s each on one H100.", "relaxations of a reference crystal or molecule in each functional, in our DFT code, 8 runs (1 to 2 atoms): 6 to 33 s each on 8 vCPUs (AMD EPYC, AMD EPYC 9755, Intel Xeon).", "a search for single sites' forms with the learned potential PET-OMat-S 1.0, which only proposes structures, 2 runs (108 atoms): 31 to 33 s each on 4 vCPUs (Intel Xeon).", "r²SCAN relaxations of one site, in our DFT code, 2 runs (108 atoms): 226 to 332 s each on 8 vCPUs (AMD EPYC)."]}